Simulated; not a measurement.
{"subject": "anatase TiO₂ with Zr on 6.25% of the Ti sites (1.8×10²¹ cm⁻³)", "series": ["Dopants on 6.25% of the Ti sites of anatase TiO₂ (1.8×10²¹ cm⁻³)", "Zr on Ti in anatase TiO₂"], "host": {"name": "anatase TiO₂", "space_group": "I4_1/amd", "conventional_vectors_ang": {"a": [3.778, 0.0, 0.0], "b": [0.0, 3.778, 0.0], "c": [0.0, 0.0, 9.58]}, "about": "Its lattice was relaxed beforehand in our DFT code, with r²SCAN.", "conduction_edge_at": "Γ", "valence_edge_at": "0.86 of the way from Γ to X"}, "cell": {"about": "One neutral dopant in a periodic cell with the undoped lattice, so the dopants form an ordered array, all of them substitutional, with no pairs, clusters or compensating defects. It doesn't show whether so much can be dissolved, or how much of it would be active in a real sample. In particular, one neutral dopant can't form a negative DX centre by taking another's electron.", "formula": "Ti15O32Zr", "nearest_dopants_apart_ang": 7.6, "vectors_ang": [[-7.555, 0.0, 0.0], [0.0, -7.555, 0.0], [-3.778, -3.778, 9.58]]}, "structure": {"method": "r²SCAN in VASP 6.6.1 (our patched build), on a k-mesh of 4×4×4, shifted off Γ, with our own optimiser. PBEsol first relaxed 6 starts with no symmetry in a cell of 96 atoms: the dopant on its site, with its neighbours moved out or in, with a bond broken in either of two ways, and shaken. r²SCAN then relaxed the lowest few there, each with the symmetry that it nearly had, and the best once more with no symmetry and a bond stretched. The lowest, and up to three others that might be lower at this concentration, were then relaxed in this cell. A form with less symmetry is taken only if it's lower by about 0.03 eV. In r²SCAN, a dopant whose valence differs from the replaced atom's began with a moment, and unless one is given lost it, or was lower without it. A hybrid's own relaxation, which wasn't run, might trap a carrier that this leaves free.", "site": "Ti site, beside 6 O", "point_group": "-42m", "keeps_the_site's_symmetry": true, "dopant's_move_ang": 0.0, "bonds_ang": ["O 2.017", "O 2.017", "O 2.017", "O 2.017", "O 2.113", "O 2.113"], "the_replaced_atom's_bonds_ang": ["O 1.932", "O 1.932", "O 1.932", "O 1.932", "O 1.988", "O 1.988"], "atoms_near_the_dopant_ang": ["Zr 0.000 0.000 0.000", "O 0.000 -1.956 -0.494", "O 1.956 0.000 0.494", "O 0.000 1.956 -0.494", "O -1.956 0.000 0.494", "O 0.000 0.000 2.113", "O 0.000 0.000 -2.113", "Ti 1.906 0.000 2.474", "Ti 0.000 -1.906 -2.474", "Ti -1.906 0.000 2.474", "Ti 0.000 1.906 -2.474"]}, "lattice_strain": {"method": "r²SCAN in VASP 6.6.1 (our patched build): the doped cell's stress, less the undoped cell's and corrected for the plane waves' cutoff and the forces left on its atoms, over the host's stiffness. This is the strain that would free the cell, to first order, averaged over the dopant's orientations. It includes the free carriers' own effect. The bands below are at the undoped lattice, and the gap's further change is the undoped host's under this strain, in r²SCAN.", "known_error": "Against measured lattices, for 17 dopants in Si, Ge, diamond, GaAs, GaSb and two oxides, the median error in the strain over the dopants' density was 0.25 Å³, or 9%, with every sign right, which passed our check. In those oxides, Nb's in SrTiO₃ was 1% too large, and Sn's in In₂O₃ 37% too small. It has no layered host.", "mean_linear_strain_percent": 0.541, "by_axis_percent": {"across c": 0.36, "along c": 0.903}, "linear_strain_over_the_dopants'_density_ang3": 2.96, "gap's_further_change_eV": 0.001}, "bands": {"method": "Each method is a self-consistent run in VASP 6.6.1 (our patched build) on the structure above, with a Gaussian smearing of 0.08 eV and no spin–orbit coupling. Our own script unfolds its orbitals by projecting them on the host's Bloch states. A doped cell's band edge is where most of the weight of the host's edge state has gone, so the dopant's own states may lie in the gap beyond it. Where the dopant splits degenerate states, an edge or valley is the mean of those that fold onto one k-point of the cell. Changes are from the same cell with no dopant, and an edge's own shift is against the mean potential at the cores of the host's atoms beyond the dopant's neighbours. A share on an atom is that of the weight within all the atoms' spheres. Carriers count as free where over half of their orbital (or 35%, if that gives a whole number of them) lies on the host's few states nearest the edge, or nearly all on its nearest dozen, and the edge itself holds some. Two filled orbitals that share one such state evenly count as one. The plane waves reach 430 eV, with the PAW files O_GW, Ti_sv and Zr_sv. The array folds host states near the conduction edge onto each other, and the dopant's self-consistent potential mixes them. The scattering potential is the root-mean-square matrix element between those that first become nearly level, about 0.12 eV from the edge and 0.66 Å⁻¹ apart, times the cell's volume. Where a second band is nearly level at the same wavevector, the mean includes the element with it too, which may be zero by symmetry. In the Born approximation the rate of scattering between them goes as its square. It isn't a mobility, and says nothing of scattering between other states. It's left out where the dopant mixes them strongly with further levels.", "known_error": "For 11 isovalent dopants in tetrahedral hosts and In₂O₃, HSE06's change of gap, with the lattice free, always had the measured sign, and a median error of 0.02 eV, or 18% (15 to 34% in the meta-GGAs). It missed our check on the differences between one host's dopants. In our tests on F in ZnO and Al in Si, a cutoff of 620 eV with finer grids moved the meta-GGAs' change of gap, Fermi level and mass by at most 1%. For Al in 54 atoms of Si, a finer k-mesh moved HSE06's by 3%, 1% and under 1%. The array's shape matters. For 147 dopants in two shapes of cell, scaled to one concentration, r²SCAN's change of gap differed by a median of 0.012 eV (28% of it), and for one in ten by over 0.04 eV, or more than its own size.", "HSE06, a screened hybrid": {"k_mesh": "3×3×3, through Γ", "spin": "It was run without spin.", "outcome": "It gives no free carriers.", "undoped_gap_eV": 3.605, "gap_change_eV": 0.058, "conduction_edge": {"shift_eV": 0.027, "weight_kept_percent": 94, "on_the_dopant_percent": 1.0}, "valence_edge": {"shift_eV": -0.031, "weight_kept_percent": 98, "on_the_dopant_percent": 0.2}, "gap_between_the_cell's_filled_and_empty_bands_at_the_k_points_run_eV": 3.639, "conduction_band_at_the_level_that_one_electron_for_each_dopant_would_reach": {"slope_over_the_undoped_band's": 1.02, "at_each_pair_of_k_points": [1.02, 1.01, 1.02, 1.02], "with_only_the_seven_nearest_put_down_to_the_array": 1.01, "with_the_array's_own_slowing": 0.97, "weight_kept_percent": 94, "on_the_dopant_percent": 0.7, "mostly_in_its_shell": "d", "on_the_replaced_atom_when_undoped_percent": 6.0}, "scattering_potential_for_electrons_eV_ang3": 39.0}, "r²SCAN, a meta-GGA": {"k_mesh": "6×6×6, shifted off Γ", "spin": "It was run without spin.", "outcome": "It gives no free carriers.", "undoped_gap_eV": 2.548, "gap_change_eV": 0.052, "conduction_edge": {"shift_eV": 0.026, "weight_kept_percent": 93, "on_the_dopant_percent": 0.9}, "valence_edge": {"shift_eV": -0.025, "weight_kept_percent": 98, "on_the_dopant_percent": 0.2}, "gap_between_the_cell's_filled_and_empty_bands_at_the_k_points_run_eV": 2.577, "conduction_band_at_the_level_that_one_electron_for_each_dopant_would_reach": {"slope_over_the_undoped_band's": 1.02, "at_each_pair_of_k_points": [1.02, 1.02, 1.03, 1.02], "with_only_the_seven_nearest_put_down_to_the_array": 1.02, "with_the_array's_own_slowing": 0.97, "weight_kept_percent": 93, "on_the_dopant_percent": 0.6, "mostly_in_its_shell": "d", "on_the_replaced_atom_when_undoped_percent": 6.0}, "scattering_potential_for_electrons_eV_ang3": 36.0}, "TASK, a meta-GGA made for band gaps": {"k_mesh": "6×6×6, shifted off Γ", "spin": "It was run without spin.", "outcome": "It gives no free carriers.", "undoped_gap_eV": 2.994, "gap_change_eV": 0.058, "conduction_edge": {"shift_eV": 0.038, "weight_kept_percent": 92, "on_the_dopant_percent": 0.7}, "valence_edge": {"shift_eV": -0.02, "weight_kept_percent": 98, "on_the_dopant_percent": 0.2}, "gap_between_the_cell's_filled_and_empty_bands_at_the_k_points_run_eV": 3.026, "conduction_band_at_the_level_that_one_electron_for_each_dopant_would_reach": {"slope_over_the_undoped_band's": 1.02, "at_each_pair_of_k_points": [1.02, 1.02, 1.03, 1.03], "with_only_the_seven_nearest_put_down_to_the_array": 1.02, "with_the_array's_own_slowing": 0.97, "weight_kept_percent": 93, "on_the_dopant_percent": 0.5, "on_the_replaced_atom_when_undoped_percent": 6.0}, "scattering_potential_for_electrons_eV_ang3": 36.0}, "LAK, a meta-GGA made for gaps and bonding": {"k_mesh": "6×6×6, shifted off Γ", "spin": "It was run without spin.", "outcome": "It gives no free carriers.", "undoped_gap_eV": 2.74, "gap_change_eV": 0.056, "conduction_edge": {"shift_eV": 0.03, "weight_kept_percent": 93, "on_the_dopant_percent": 0.9}, "valence_edge": {"shift_eV": -0.026, "weight_kept_percent": 98, "on_the_dopant_percent": 0.2}, "gap_between_the_cell's_filled_and_empty_bands_at_the_k_points_run_eV": 2.772, "conduction_band_at_the_level_that_one_electron_for_each_dopant_would_reach": {"slope_over_the_undoped_band's": 1.02, "at_each_pair_of_k_points": [1.02, 1.01, 1.03, 1.02], "with_only_the_seven_nearest_put_down_to_the_array": 1.01, "with_the_array's_own_slowing": 0.96, "weight_kept_percent": 93, "on_the_dopant_percent": 0.6, "mostly_in_its_shell": "d", "on_the_replaced_atom_when_undoped_percent": 6.0}, "scattering_potential_for_electrons_eV_ang3": 35.0}, "agreement": "The methods agree on the number of free carriers. At the undoped lattice the gap widens in HSE06, r²SCAN, TASK and LAK."}, "run_times": ["PBEsol relaxation of a doped cell in VASP, 6 runs (96 atoms): 792 to 1,774 s each on 8 vCPUs (Intel Xeon).", "r²SCAN relaxation of a doped cell in VASP, 2 runs (96 atoms): 908 to 5,985 s each on 32 vCPUs (AMD EPYC).", "r²SCAN relaxation of a doped cell in VASP (48 atoms): 1,769 s on 16 vCPUs (AMD EPYC).", "r²SCAN stress of the doped cell in VASP (48 atoms): 1,769 s on 16 vCPUs (AMD EPYC).", "r²SCAN stress of the undoped cell in VASP (48 atoms): 1,347 s on 16 vCPUs (AMD EPYC).", "r²SCAN bands of the doped cell in VASP (48 atoms): 554 s on 32 vCPUs (Intel Xeon).", "r²SCAN bands of the undoped cell in VASP (48 atoms): 564 s on 32 vCPUs (AMD EPYC).", "TASK bands of the doped cell in VASP (48 atoms): 1,027 s on 32 vCPUs (AMD EPYC).", "TASK bands of the undoped cell in VASP (48 atoms): 972 s on 32 vCPUs (AMD EPYC).", "LAK bands of the doped cell in VASP (48 atoms): 635 s on 32 vCPUs (Intel Xeon).", "LAK bands of the undoped cell in VASP (48 atoms): 686 s on 32 vCPUs (AMD EPYC).", "HSE06 bands of the doped cell in VASP (48 atoms): 6,663 s on 32 vCPUs (AMD EPYC).", "HSE06 bands of the undoped cell in VASP (48 atoms): 7,617 s on 32 vCPUs (AMD EPYC)."]}